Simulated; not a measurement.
{"formula": "YIrH5", "space_group": "Immm", "property": "plasma frequency and Fermi velocity", "method": {"name": "r²SCAN", "program": "The DFT code and BoltzTraP2 26.3.1", "known_error": "In our tests on 28 metals, its plasma frequencies missed the measured ones by 13% in the median and were mostly too high, most of all in the magnets Fe and FeSn, at 1.7 and 2.6 times the measured."}, "notes": ["BoltzTraP2 interpolated the bands from 1352 irreducible k-points. The sums over the Fermi surface are at 300 K, without spin–orbit coupling. The plasma frequency is Drude's, unscreened. All electrons are taken to have one mean free path λ, which isn't calculated. Correlations that make electrons heavier are left out."], "caution": "Some of these results are doubtful; see the notes after them.", "structure": {"cell": {"a": 3.868, "b": 4.671, "c": 6.755}, "sites": [["Y", "2a", 0, 0, 0], ["Ir", "2c", 0.5, 0.5, 0], ["H", "2d", 0.5, 0, 0.5], ["H", "8l", 0, 0.2582, 0.3321]], "relaxed_in": "r²SCAN", "starting_structure": "a calculated one from the Alexandria database"}, "values": {"plasma_frequency_eV": 3.99, "rms_fermi_velocity_1e5_m_per_s": 9.58, "resistivity_times_mean_free_path_1e-16_ohm_m2": 30.1, "lowest_plasma_frequency_eV": 0.77, "highest_plasma_frequency_eV": 6.8, "resistivity_times_mean_free_path_along_best_axis_1e-16_ohm_m2": 10.3, "resistivity_times_mean_free_path_along_worst_axis_1e-16_ohm_m2": 766}, "ground_state": {"method": "r²SCAN", "program": "dft", "energy_above_hull_meV_per_atom": 20, "magnetic_order": "none"}, "notes_on_the_results": {"notes": ["The plasma frequency is 6.80 eV along a, 0.91 along b and 0.77 along c, with a root mean square of 3.99. On their own k-mesh, these sums have 0.058 states per eV and atom at the Fermi level.", "The resistivity times λ is 10.3 × 10⁻¹⁶ Ω m² along a, 548 along b and 766 along c, with a harmonic mean of 30.1.", "Its free electrons move almost only along one direction. Such a metal often opens a gap by a Peierls distortion, which needs a larger cell or less symmetry than the relaxation allows."]}, "run_times": {"this_property": ["r²SCAN single point with band energies, 3 runs (7 atoms, 720 k-points): from 10 s (bands at 195 k-points) to 13 s (bands at 320 k-points) on 4 vCPUs (Intel Xeon), summing to 35 s.", "r²SCAN single point with band energies, 2 runs (7 atoms, 720 k-points): 10 s (bands at 1,352 k-points) and 16 s (bands at 511 k-points) on 16 vCPUs (Intel Xeon).", "BoltzTraP2, band interpolation and Boltzmann transport, 3 runs (7 atoms, 1 band): from 4 s (195 irreducible k-points) to 8 s (1,352 irreducible k-points) on 4 vCPUs (Intel Xeon), summing to 16 s.", "Together these used 10 vCPU-minutes."]}}